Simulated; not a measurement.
{"material": "amorphous Si₀.₆Pr₀.₄O₁.₈ on SiGe₃", "family": "amorphous insulators on silicon, germanium and other cubic channels", "design": {"channel": "SiGe3", "host": "Si", "guest": "Pr", "share": 0.4, "nitrogen": 0}, "what": "one periodic stack of amorphous Si₀.₆Pr₀.₄O₁.₈ and SiGe₃(001), with two interfaces", "formula": "Pr18Ge64O97Si51", "method": "A stack is periodic, with two abrupt interfaces on SiGe₃(001), and has no native oxide, interlayer, hydrogen or fixed charge. The insulator has just enough extra anions to take the electrons of the faces' cut bonds. The channel is an unstrained, ordered cell of eight atoms, and not a random alloy. The insulator was melted and quenched between the faces by the learned potential PET-MAD, with every mass set to 25 u, under restraints that keep the channel whole, its back bonds free of anions, the anions apart and the film unpolarised. Then r²SCAN relaxed it for up to about eight steps at one k-point, with the channel's inner planes held, and lined up the two sides by the potentials at their atoms. The insulator's edges are medians over 6 cells of the glass alone, which PET-MAD quenched and r²SCAN relaxed. They are from PBE0 with 1/ε∞ of exact exchange, in one snapshot of PET-MAD's zero-point and 300 K vibrations. The channel's edges are HSE06's at r²SCAN's lattice, with the valence edge raised as spin–orbit coupling raises r²SCAN's. The code is our DFT code, but for the channel's lattice and spin–orbit shift and the glass's ε∞, which are VASP's.", "check_against_measurements": {"summary": "This method failed its check, against internal photoemission from one group on 12 channels and photoemission from seven groups on silicon. Between channels, a change in the insulator's conduction edge over the channel's valence edge was 0.68 eV off (root mean square), where 0.5 was allowed and predicting no change gives 0.70. A change of insulator was 0.69 eV off for electrons, against 0.64, and 0.87 for holes, against 0.92. Without silica, both were about twice as far off as predicting no change. Against internal photoemission, the conduction edges of insulators other than silica lay 0.5 eV too low on silicon, on average, and 0.5 eV too high on germanium. Barriers for holes were 0.7 eV too high on average, and Al₂O₃'s and HfO₂'s on silicon 0.9 to 2.3 eV too high. Nine of the alloy channels weren't compared, SiGe among them. The channel's gap, which the barrier for electrons subtracts, is unchecked, as are the density, the permittivity and the bonds.", "properties": {}}, "known_limit": "Where our DFT code holds a lanthanide's 4f shell in the core, it uses pslibrary's PAW files with an added f projector. That projector was set by agreement with VASP, so a repeat in VASP isn't wholly independent.", "caveats": ["The potential feels no long-range field, and it sets where the ions near the interface end up, and so the interface's dipole. Melting eight pairs again in r²SCAN moved their mean barriers by up to 0.7 eV, and the standard errors leave that out.", "A stack has a gap if r²SCAN gives it over 0.3 eV at its one k-point. The others are averaged in, and the mean is unsound if they are the majority.", "The learned potential treated Pr as La. DFT has Pr with its 4f shell in the core, so the edges leave out any 4f levels.", "By our own rule, a cell is partly crystallised if its cations' strongest Bragg peak is over half a perfect crystal's. Glassy ones have 0.15 to 0.4 of it, and some lie between.", "The hybrid's gaps of these glasses can miss those of real films by about 2 eV either way. Silica's is 9.9 eV against a measured 8.9 (Afanas'ev and Stesmans, 2000)."], "this_stack": {"electron_barrier_ev": 3.261, "hole_barrier_ev": 3.116, "r2scan_gap_at_one_k_point_ev": 1.233}, "mean_of_all_stacks": {"electron_barrier_ev": 3.258, "hole_barrier_ev": 3.117, "percent_with_a_gap": 90.0}, "partly_crystallised": false, "strongest_bragg_peak_of_the_cations": 0.249, "mean_atom_of_the_channel_faces": {"bonds_to_insulator_anions": 2.0, "bonds_to_insulator_cations": 0.0, "bonds_along_the_face": 0.0, "share_with_under_four_bonds": 0.0}, "largest_force_left_ev_angstrom": 0.139, "quench_ps": 13.8, "structure_from_learned_potential": {"lattice_angstrom": [[11.229, 0.0, 0.0], [0.0, 11.229, 0.0], [0.0, 0.0, 32.755]], "sites_fractional": [["Ge", 0.0142, 0.0139, 0.4302], ["Ge", 0.2303, 0.2308, 0.4283], ["Ge", 0.0239, 0.5298, 0.4199], ["Ge", 0.234, 0.7405, 0.4266], ["Ge", 0.5213, 0.0178, 0.4257], ["Ge", 0.7316, 0.225, 0.4308], ["Ge", 0.5126, 0.5073, 0.4251], ["Ge", 0.7271, 0.7127, 0.4247], ["Ge", 0.3739, 0.1239, 0.385], ["Ge", 0.3715, 0.6214, 0.3848], ["Ge", 0.8722, 0.1195, 0.3868], ["Ge", 0.8715, 0.6226, 0.3783], ["Si", 0.1303, 0.3755, 0.385], ["Si", 0.1267, 0.8827, 0.3853], ["Si", 0.6315, 0.3711, 0.3862], ["Si", 0.6332, 0.8754, 0.3867], ["Si", 0.2506, 0.9993, 0.343], ["Si", 0.2489, 0.4975, 0.3427], ["Si", 0.7513, 0.997, 0.3435], ["Si", 0.7471, 0.4921, 0.3415], ["Ge", 0.9981, 0.2513, 0.3446], ["Ge", 0.0028, 0.7571, 0.3423], ["Ge", 0.501, 0.2529, 0.3438], ["Ge", 0.5015, 0.7531, 0.3446], ["Ge", 0.1264, 0.1236, 0.3], ["Ge", 0.3736, 0.3764, 0.3], ["Ge", 0.1264, 0.6236, 0.3], ["Ge", 0.3736, 0.8764, 0.3], ["Ge", 0.6264, 0.1236, 0.3], ["Ge", 0.8736, 0.3764, 0.3], ["Ge", 0.6264, 0.6236, 0.3], ["Ge", 0.8736, 0.8764, 0.3], ["Ge", 0.0014, 0.9986, 0.2562], ["Ge", 0.2486, 0.2514, 0.2562], ["Ge", 0.0014, 0.4986, 0.2562], ["Ge", 0.2486, 0.7514, 0.2562], ["Ge", 0.5014, 0.9986, 0.2562], ["Ge", 0.7486, 0.2514, 0.2562], ["Ge", 0.5014, 0.4986, 0.2562], ["Ge", 0.7486, 0.7514, 0.2562], ["Ge", 0.3736, 0.1236, 0.2133], ["Ge", 0.3736, 0.6236, 0.2133], ["Ge", 0.8736, 0.1236, 0.2133], ["Ge", 0.8736, 0.6236, 0.2133], ["Si", 0.1264, 0.3764, 0.2133], ["Si", 0.1264, 0.8764, 0.2133], ["Si", 0.6264, 0.3764, 0.2133], ["Si", 0.6264, 0.8764, 0.2133], ["Si", 0.2486, 0.9986, 0.1714], ["Si", 0.2486, 0.4986, 0.1714], ["Si", 0.7486, 0.9986, 0.1714], ["Si", 0.7486, 0.4986, 0.1714], ["Ge", 0.0014, 0.2514, 0.1714], ["Ge", 0.0014, 0.7514, 0.1714], ["Ge", 0.5014, 0.2514, 0.1714], ["Ge", 0.5014, 0.7514, 0.1714], ["Ge", 0.1264, 0.1236, 0.1286], ["Ge", 0.3736, 0.3764, 0.1286], ["Ge", 0.1264, 0.6236, 0.1286], ["Ge", 0.3736, 0.8764, 0.1286], ["Ge", 0.6264, 0.1236, 0.1286], ["Ge", 0.8736, 0.3764, 0.1286], ["Ge", 0.6264, 0.6236, 0.1286], ["Ge", 0.8736, 0.8764, 0.1286], ["Ge", 0.0015, 0.9998, 0.0854], ["Ge", 0.2522, 0.2491, 0.0837], ["Ge", 0.0031, 0.5042, 0.0867], ["Ge", 0.2468, 0.7473, 0.0861], ["Ge", 0.5036, 0.0039, 0.0819], ["Ge", 0.7449, 0.2528, 0.0824], ["Ge", 0.5035, 0.4982, 0.0827], ["Ge", 0.7426, 0.7559, 0.0847], ["Ge", 0.3741, 0.1259, 0.0362], ["Ge", 0.3685, 0.6228, 0.0431], ["Ge", 0.8719, 0.1188, 0.0427], ["Ge", 0.8712, 0.6259, 0.0457], ["Si", 0.1336, 0.3874, 0.0458], ["Si", 0.1265, 0.8735, 0.0448], ["Si", 0.6292, 0.382, 0.0356], ["Si", 0.6335, 0.8853, 0.0385], ["Si", 0.2715, 0.9609, 0.0036], ["Si", 0.2658, 0.4849, 0.9997], ["Si", 0.7736, 0.9929, 0.9942], ["Si", 0.7944, 0.4798, 0.0005], ["Ge", 0.9942, 0.269, 0.0104], ["Ge", 0.9697, 0.7789, 0.0039], ["Ge", 0.4822, 0.278, 0.9899], ["Ge", 0.487, 0.7612, 0.0042], ["Si", 0.4131, 0.4614, 0.7082], ["Si", 0.4621, 0.9868, 0.8742], ["O", 0.9896, 0.712, 0.9539], ["O", 0.7129, 0.9574, 0.686], ["Pr", 0.5478, 0.5193, 0.9221], ["Si", 0.3513, 0.385, 0.4989], ["O", 0.1327, 0.0771, 0.6406], ["O", 0.3738, 0.835, 0.7803], ["O", 0.6984, 0.2528, 0.6784], ["Si", 0.1534, 0.3034, 0.7857], ["O", 0.4709, 0.1852, 0.7094], ["O", 0.5286, 0.4032, 0.6849], ["O", 0.0331, 0.9078, 0.5641], ["O", 0.0001, 0.6632, 0.7566], ["O", 0.0963, 0.2229, 0.9719], ["O", 0.5623, 0.2203, 0.5918], ["Si", 0.0867, 0.227, 0.9224], ["Si", 0.9622, 0.3285, 0.5877], ["O", 0.8903, 0.09, 0.6606], ["O", 0.5847, 0.9631, 0.7498], ["O", 0.8114, 0.2761, 0.4745], ["O", 0.6804, 0.8071, 0.5391], ["O", 0.7976, 0.4994, 0.6999], ["Si", 0.1357, 0.4884, 0.9167], ["Pr", 0.7184, 0.4347, 0.6337], ["O", 0.7157, 0.0417, 0.6106], ["Pr", 0.1658, 0.5713, 0.7206], ["Si", 0.2809, 0.5013, 0.8436], ["O", 0.8825, 0.0721, 0.8434], ["O", 0.4114, 0.3291, 0.5397], ["O", 0.374, 0.4007, 0.9831], ["O", 0.0818, 0.3966, 0.757], ["O", 0.6103, 0.4848, 0.8038], ["Si", 0.9931, 0.7903, 0.7798], ["Si", 0.0032, 0.5708, 0.618], ["O", 0.3094, 0.6081, 0.8123], ["O", 0.362, 0.0166, 0.839], ["O", 0.0396, 0.9569, 0.6992], ["O", 0.9542, 0.2061, 0.9091], ["O", 0.8989, 0.3303, 0.6324], ["O", 0.2614, 0.9999, 0.7192], ["Si", 0.7666, 0.3525, 0.5142], ["Si", 0.0282, 0.0844, 0.6743], ["Si", 0.9154, 0.1923, 0.8156], ["Si", 0.6322, 0.7838, 0.8584], ["O", 0.8764, 0.8528, 0.7617], ["O", 0.0351, 0.4579, 0.588], ["O", 0.641, 0.7787, 0.809], ["O", 0.6056, 0.625, 0.4419], ["Pr", 0.1518, 0.6391, 0.527], ["O", 0.9461, 0.6347, 0.5272], ["O", 0.0396, 0.5649, 0.6662], ["Pr", 0.4028, 0.0548, 0.7688], ["Si", 0.6098, 0.8834, 0.7092], ["O", 0.0084, 0.7914, 0.829], ["O", 0.3901, 0.458, 0.8729], ["O", 0.5309, 0.6811, 0.9618], ["Si", 0.8649, 0.582, 0.4911], ["O", 0.1202, 0.1292, 0.4466], ["O", 0.993, 0.4978, 0.922], ["O", 0.2718, 0.7814, 0.4784], ["O", 0.8188, 0.7034, 0.4687], ["Si", 0.1596, 0.8996, 0.7215], ["O", 0.6553, 0.7501, 0.7198], ["O", 0.2495, 0.2189, 0.7629], ["O", 0.8739, 0.8924, 0.9799], ["O", 0.3729, 0.8674, 0.9895], ["O", 0.1175, 0.8687, 0.7688], ["Si", 0.5438, 0.3701, 0.7848], ["Pr", 0.0913, 0.0717, 0.5275], ["O", 0.1608, 0.3485, 0.9086], ["O", 0.1876, 0.1356, 0.9023], ["O", 0.0446, 0.2243, 0.5717], ["O", 0.1911, 0.991, 0.9635], ["Pr", 0.8815, 0.3088, 0.7151], ["O", 0.4819, 0.0374, 0.6299], ["O", 0.4367, 0.4306, 0.757], ["Pr", 0.8621, 0.7928, 0.5666], ["O", 0.8421, 0.3043, 0.8353], ["O", 0.2905, 0.4038, 0.692], ["O", 0.5031, 0.8485, 0.8711], ["O", 0.7302, 0.0688, 0.9563], ["O", 0.3221, 0.8623, 0.6234], ["O", 0.6326, 0.3058, 0.7513], ["O", 0.5159, 0.2772, 0.9366], ["Pr", 0.9344, 0.8765, 0.8895], ["O", 0.4907, 0.2687, 0.8144], ["O", 0.4426, 0.9375, 0.4628], ["O", 0.621, 0.122, 0.4486], ["Pr", 0.3897, 0.2467, 0.875], ["Si", 0.5808, 0.0791, 0.5963], ["Pr", 0.7814, 0.5057, 0.8429], ["Si", 0.4539, 0.8933, 0.6355], ["O", 0.1214, 0.6378, 0.4443], ["O", 0.2726, 0.983, 0.5199], ["O", 0.4889, 0.8679, 0.6828], ["O", 0.0583, 0.2216, 0.8122], ["O", 0.7574, 0.495, 0.5046], ["O", 0.5571, 0.0058, 0.5544], ["O", 0.7908, 0.5622, 0.958], ["O", 0.2586, 0.487, 0.5107], ["Si", 0.23, 0.0017, 0.9162], ["Si", 0.5433, 0.3315, 0.5597], ["O", 0.0571, 0.2007, 0.7009], ["O", 0.5619, 0.0886, 0.8721], ["O", 0.44, 0.8142, 0.5312], ["O", 0.9516, 0.4909, 0.4655], ["O", 0.848, 0.3411, 0.5548], ["Si", 0.7964, 0.9869, 0.6473], ["Si", 0.5821, 0.2746, 0.7051], ["O", 0.5466, 0.8249, 0.6047], ["O", 0.177, 0.7764, 0.6977], ["O", 0.8613, 0.608, 0.6184], ["O", 0.6344, 0.3037, 0.5223], ["Pr", 0.7504, 0.9721, 0.7953], ["Pr", 0.2448, 0.8088, 0.8294], ["Si", 0.5589, 0.8581, 0.5557], ["O", 0.1612, 0.9035, 0.89], ["O", 0.5777, 0.4482, 0.5842], ["Pr", 0.7463, 0.2037, 0.899], ["O", 0.6992, 0.4074, 0.8935], ["O", 0.8669, 0.8657, 0.6362], ["O", 0.3933, 0.6023, 0.7094], ["O", 0.2821, 0.2738, 0.4768], ["Pr", 0.2673, 0.1981, 0.6854], ["O", 0.8595, 0.1608, 0.7708], ["O", 0.2016, 0.5355, 0.958], ["Pr", 0.4976, 0.6751, 0.7691], ["Si", 0.9065, 0.6107, 0.9314], ["O", 0.1807, 0.5589, 0.8761], ["O", 0.4549, 0.4341, 0.4682], ["Pr", 0.128, 0.8637, 0.6259], ["O", 0.0813, 0.6761, 0.596], ["Pr", 0.8509, 0.687, 0.6974], ["O", 0.8699, 0.6681, 0.8889], ["O", 0.8812, 0.3683, 0.9894], ["O", 0.2307, 0.3787, 0.8223], ["Si", 0.3577, 0.8892, 0.4992], ["O", 0.6296, 0.6491, 0.875], ["O", 0.9731, 0.9667, 0.4778], ["O", 0.7395, 0.8766, 0.8693], ["O", 0.3759, 0.0067, 0.9147]]}, "structure_after_r2scan": {"lattice_angstrom": [[11.229, 0.0, 0.0], [0.0, 11.229, 0.0], [0.0, 0.0, 32.755]], "sites_fractional": [["Ge", 0.0138, 0.0167, 0.4275], ["Ge", 0.2235, 0.2352, 0.4285], ["Ge", 0.0217, 0.5302, 0.4185], ["Ge", 0.2272, 0.739, 0.4261], ["Ge", 0.5201, 0.0172, 0.4244], ["Ge", 0.7284, 0.2242, 0.4317], ["Ge", 0.5083, 0.51, 0.4269], ["Ge", 0.7269, 0.7133, 0.4256], ["Ge", 0.3706, 0.1267, 0.3863], ["Ge", 0.3692, 0.6222, 0.3855], ["Ge", 0.8697, 0.1232, 0.3864], ["Ge", 0.8699, 0.6254, 0.3782], ["Si", 0.1287, 0.3772, 0.3839], ["Si", 0.1268, 0.8838, 0.3845], ["Si", 0.6288, 0.3733, 0.3882], ["Si", 0.6339, 0.8762, 0.3866], ["Si", 0.2518, 0.0006, 0.3426], ["Si", 0.2498, 0.4984, 0.342], ["Si", 0.7515, 0.9975, 0.3429], ["Si", 0.7462, 0.4921, 0.3418], ["Ge", 0.9977, 0.252, 0.3436], ["Ge", 0.003, 0.7577, 0.3416], ["Ge", 0.501, 0.2535, 0.3442], ["Ge", 0.5016, 0.7526, 0.3445], ["Ge", 0.1264, 0.1236, 0.3], ["Ge", 0.3736, 0.3764, 0.3], ["Ge", 0.1264, 0.6236, 0.3], ["Ge", 0.3736, 0.8764, 0.3], ["Ge", 0.6264, 0.1236, 0.3], ["Ge", 0.8736, 0.3764, 0.3], ["Ge", 0.6264, 0.6236, 0.3], ["Ge", 0.8736, 0.8764, 0.3], ["Ge", 0.0014, 0.9986, 0.2562], ["Ge", 0.2486, 0.2514, 0.2562], ["Ge", 0.0014, 0.4986, 0.2562], ["Ge", 0.2486, 0.7514, 0.2562], ["Ge", 0.5014, 0.9986, 0.2562], ["Ge", 0.7486, 0.2514, 0.2562], ["Ge", 0.5014, 0.4986, 0.2562], ["Ge", 0.7486, 0.7514, 0.2562], ["Ge", 0.3736, 0.1236, 0.2133], ["Ge", 0.3736, 0.6236, 0.2133], ["Ge", 0.8736, 0.1236, 0.2133], ["Ge", 0.8736, 0.6236, 0.2133], ["Si", 0.1264, 0.3764, 0.2133], ["Si", 0.1264, 0.8764, 0.2133], ["Si", 0.6264, 0.3764, 0.2133], ["Si", 0.6264, 0.8764, 0.2133], ["Si", 0.2486, 0.9986, 0.1714], ["Si", 0.2486, 0.4986, 0.1714], ["Si", 0.7486, 0.9986, 0.1714], ["Si", 0.7486, 0.4986, 0.1714], ["Ge", 0.0014, 0.2514, 0.1714], ["Ge", 0.0014, 0.7514, 0.1714], ["Ge", 0.5014, 0.2514, 0.1714], ["Ge", 0.5014, 0.7514, 0.1714], ["Ge", 0.1264, 0.1236, 0.1286], ["Ge", 0.3736, 0.3764, 0.1286], ["Ge", 0.1264, 0.6236, 0.1286], ["Ge", 0.3736, 0.8764, 0.1286], ["Ge", 0.6264, 0.1236, 0.1286], ["Ge", 0.8736, 0.3764, 0.1286], ["Ge", 0.6264, 0.6236, 0.1286], ["Ge", 0.8736, 0.8764, 0.1286], ["Ge", 0.0018, 0.998, 0.0857], ["Ge", 0.253, 0.2473, 0.084], ["Ge", 0.0046, 0.5027, 0.0866], ["Ge", 0.2456, 0.7482, 0.0866], ["Ge", 0.502, 0.0026, 0.082], ["Ge", 0.745, 0.2523, 0.0836], ["Ge", 0.5034, 0.4964, 0.0834], ["Ge", 0.7436, 0.7549, 0.0849], ["Ge", 0.3683, 0.1195, 0.0355], ["Ge", 0.3693, 0.6238, 0.0446], ["Ge", 0.8698, 0.1173, 0.0443], ["Ge", 0.8703, 0.6223, 0.0453], ["Si", 0.134, 0.3838, 0.0453], ["Si", 0.1239, 0.8702, 0.0437], ["Si", 0.6262, 0.3761, 0.036], ["Si", 0.6306, 0.8817, 0.0389], ["Si", 0.27, 0.9529, 0.0017], ["Si", 0.2705, 0.485, 0.0017], ["Si", 0.7703, 0.9914, 0.9966], ["Si", 0.7915, 0.4722, 0.0019], ["Ge", 0.9938, 0.2621, 0.0118], ["Ge", 0.9661, 0.7744, 0.0026], ["Ge", 0.4778, 0.2702, 0.9912], ["Ge", 0.4888, 0.7556, 0.0038], ["Si", 0.3935, 0.4404, 0.7081], ["Si", 0.4567, 0.9695, 0.8731], ["O", 0.972, 0.7149, 0.9503], ["O", 0.7074, 0.8922, 0.676], ["Pr", 0.536, 0.5015, 0.9237], ["Si", 0.3376, 0.4004, 0.4998], ["O", 0.0993, 0.0596, 0.6456], ["O", 0.3615, 0.8096, 0.7757], ["O", 0.6632, 0.2187, 0.6747], ["Si", 0.1491, 0.2845, 0.7895], ["O", 0.4395, 0.1619, 0.709], ["O", 0.5048, 0.3789, 0.6832], ["O", 0.0508, 0.8602, 0.5555], ["O", 0.973, 0.6426, 0.7532], ["O", 0.0858, 0.1992, 0.9732], ["O", 0.5535, 0.2217, 0.5905], ["Si", 0.0793, 0.2201, 0.924], ["Si", 0.9363, 0.3009, 0.5894], ["O", 0.8592, 0.0674, 0.6719], ["O", 0.5898, 0.9517, 0.744], ["O", 0.8033, 0.265, 0.4776], ["O", 0.6722, 0.8048, 0.5414], ["O", 0.7682, 0.4618, 0.6984], ["Si", 0.1382, 0.48, 0.9211], ["Pr", 0.6948, 0.3986, 0.632], ["O", 0.7039, 0.0435, 0.6117], ["Pr", 0.15, 0.5516, 0.7194], ["Si", 0.2754, 0.4811, 0.8467], ["O", 0.8699, 0.0575, 0.847], ["O", 0.3926, 0.3319, 0.5396], ["O", 0.3798, 0.402, 0.9856], ["O", 0.0951, 0.3896, 0.762], ["O", 0.6081, 0.4666, 0.7985], ["Si", 0.981, 0.7613, 0.7814], ["Si", 0.9849, 0.5481, 0.6197], ["O", 0.3051, 0.5867, 0.815], ["O", 0.3636, 0.9876, 0.8353], ["O", 0.0158, 0.9247, 0.7021], ["O", 0.9465, 0.2168, 0.9097], ["O", 0.8742, 0.291, 0.6342], ["O", 0.2377, 0.9773, 0.7197], ["Si", 0.7504, 0.344, 0.5155], ["Si", 0.0012, 0.0576, 0.6814], ["Si", 0.9018, 0.1743, 0.8169], ["Si", 0.6165, 0.7647, 0.8591], ["O", 0.8634, 0.8372, 0.7744], ["O", 0.0102, 0.4284, 0.5929], ["O", 0.6076, 0.7731, 0.81], ["O", 0.6009, 0.6308, 0.4413], ["Pr", 0.144, 0.665, 0.5285], ["O", 0.9459, 0.6128, 0.5262], ["O", 0.0128, 0.54, 0.6684], ["Pr", 0.3935, 0.0156, 0.7641], ["Si", 0.5989, 0.8567, 0.7066], ["O", 0.0173, 0.7476, 0.8295], ["O", 0.3851, 0.4418, 0.8765], ["O", 0.5305, 0.6687, 0.963], ["Si", 0.8624, 0.5676, 0.4896], ["O", 0.1149, 0.132, 0.447], ["O", 0.9983, 0.4905, 0.9309], ["O", 0.266, 0.7867, 0.4768], ["O", 0.8169, 0.6944, 0.4702], ["Si", 0.1422, 0.8712, 0.721], ["O", 0.6313, 0.7221, 0.7208], ["O", 0.2399, 0.1932, 0.7671], ["O", 0.8716, 0.892, 0.9834], ["O", 0.3746, 0.8626, 0.9886], ["O", 0.1082, 0.8328, 0.7683], ["Si", 0.536, 0.35, 0.783], ["Pr", 0.0816, 0.0484, 0.5256], ["O", 0.1642, 0.3393, 0.9162], ["O", 0.1733, 0.1267, 0.9011], ["O", 0.0096, 0.1964, 0.5688], ["O", 0.1886, 0.977, 0.9615], ["Pr", 0.8375, 0.2645, 0.7133], ["O", 0.4718, 0.0362, 0.6299], ["O", 0.4246, 0.4089, 0.7566], ["Pr", 0.8526, 0.7623, 0.5659], ["O", 0.8266, 0.2866, 0.8354], ["O", 0.2692, 0.3851, 0.6926], ["O", 0.4942, 0.8305, 0.8778], ["O", 0.7262, 0.0653, 0.9584], ["O", 0.3043, 0.8702, 0.6227], ["O", 0.6132, 0.2767, 0.7479], ["O", 0.5011, 0.2639, 0.9378], ["Pr", 0.9308, 0.8442, 0.8843], ["O", 0.4909, 0.2573, 0.8166], ["O", 0.4494, 0.9282, 0.461], ["O", 0.617, 0.1215, 0.4481], ["Pr", 0.3841, 0.2292, 0.8747], ["Si", 0.5698, 0.0795, 0.5965], ["Pr", 0.7657, 0.4831, 0.8448], ["Si", 0.4378, 0.8934, 0.635], ["O", 0.1119, 0.6409, 0.4448], ["O", 0.274, 0.9957, 0.5136], ["O", 0.4726, 0.8602, 0.6822], ["O", 0.0432, 0.2078, 0.8131], ["O", 0.7528, 0.4856, 0.5044], ["O", 0.5489, 0.0052, 0.5547], ["O", 0.7864, 0.5517, 0.959], ["O", 0.2519, 0.5061, 0.513], ["Si", 0.2192, 0.9931, 0.9136], ["Si", 0.5259, 0.3326, 0.5578], ["O", 0.0276, 0.1711, 0.7099], ["O", 0.5602, 0.068, 0.8708], ["O", 0.4301, 0.8175, 0.5306], ["O", 0.9389, 0.4789, 0.4604], ["O", 0.817, 0.3297, 0.5594], ["Si", 0.784, 0.9717, 0.6443], ["Si", 0.5512, 0.2478, 0.7028], ["O", 0.5289, 0.8223, 0.6044], ["O", 0.1622, 0.7549, 0.6939], ["O", 0.8428, 0.593, 0.6194], ["O", 0.6141, 0.3035, 0.5196], ["Pr", 0.728, 0.9596, 0.7995], ["Pr", 0.2381, 0.787, 0.8284], ["Si", 0.549, 0.8577, 0.5561], ["O", 0.1536, 0.8927, 0.8873], ["O", 0.5635, 0.4483, 0.5823], ["Pr", 0.7422, 0.1872, 0.899], ["O", 0.6881, 0.3879, 0.8975], ["O", 0.8785, 0.8813, 0.6241], ["O", 0.3738, 0.5812, 0.7101], ["O", 0.2665, 0.295, 0.4753], ["Pr", 0.2319, 0.1823, 0.6924], ["O", 0.8392, 0.1379, 0.7736], ["O", 0.211, 0.5381, 0.9595], ["Pr", 0.4847, 0.6462, 0.7693], ["Si", 0.9014, 0.5966, 0.9319], ["O", 0.1757, 0.5429, 0.8783], ["O", 0.4479, 0.4475, 0.4711], ["Pr", 0.1094, 0.85, 0.6265], ["O", 0.0648, 0.6537, 0.5991], ["Pr", 0.8269, 0.646, 0.6974], ["O", 0.8663, 0.6361, 0.887], ["O", 0.8784, 0.3609, 0.9922], ["O", 0.2285, 0.352, 0.8285], ["Si", 0.3559, 0.893, 0.4966], ["O", 0.616, 0.6275, 0.8736], ["O", 0.9684, 0.9621, 0.4739], ["O", 0.7317, 0.8496, 0.8688], ["O", 0.365, 0.0068, 0.9111]]}, "definitions": "The barrier for holes is the channel's valence edge less the insulator's, and that for electrons is the insulator's conduction edge less the channel's. By our own rule, the glass's valence edge passes over one filled level for every 20 anions, which in oxides usually puts it 0.2 to 0.7 eV under the highest, and with nitrogen can put it further. Its conduction edge passes over up to as many empty levels that are spread over fewer than ten atoms.", "run_times": ["r²SCAN and HSE06 on the channel's crystal in our DFT code (8 atoms): 227 s on 16 vCPUs (AMD EPYC).", "melt, quench and vibrations of the glass with PET-MAD, 6 runs (112 atoms): 1,250 to 3,687 s each on 4 vCPUs (AMD EPYC, Intel Xeon).", "r²SCAN relaxation of the glass in our DFT code, 6 runs (112 atoms): 266 to 708 s each on 16 vCPUs (Intel Xeon).", "levels of the glass in our DFT code, once with HSE06 and twice with dielectric-dependent PBE0, 6 runs (112 atoms): 241 to 460 s each on 16 vCPUs (AMD EPYC, Intel Xeon).", "melt and quench of the insulator on the channel with PET-MAD, 10 runs (230 atoms): 433 to 1,594 s each on 16 vCPUs (AMD EPYC, Intel Xeon).", "r²SCAN relaxation of the stack in our DFT code, 10 runs (230 atoms): 248 to 857 s each on 16 vCPUs (AMD EPYC, Intel Xeon)."]}